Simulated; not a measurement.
{"formula": "PuOsB4", "space_group": "Cmmm", "property": "altermagnetism and spin splitting", "method": {"name": "r²SCAN", "program": "dft", "known_error": "Its classing of a given order agreed with a second analysis for all 137 antiferromagnets in our tests, so it is as sure as the calculated order and structure."}, "notes": ["These values belong to the calculated collinear order, which may well not be the real one, and another order would have others.", "The values leave out spin–orbit coupling.", "The remaining notes are on the crystal's structure and ground state.", "A partly filled 5f shell has several states in r²SCAN, and a calculation can end in one that is up to 0.1 eV per atom above the lowest, with another gap and another ranking of the magnetic orders. In our tests, r²SCAN's volumes for metals with moments on plutonium ran from 6% too small to 10% too large.", "The moments on plutonium are the spins alone, without the orbital moment, which opposes the spin and is usually as large or larger. The real moments on plutonium, and their order, may be quite different, and in many such metals they vanish. With five 5f electrons plutonium's real moment is about 1 μB at most, and with six it is zero, so a larger spin here doesn't mean a larger real moment.", "DFT can miss strong correlation in the 5f bands of plutonium, so the real states at the Fermi level may be quite different.", "r²SCAN can give a metal moments that are too large, or that the real one lacks, and can choose the wrong order."], "structure": {"cell": {"a": 7.391, "b": 9.452, "c": 3.545}, "sites": [["Pu", "4i", 0, 0.1993, 0], ["Os", "4g", 0.3148, 0, 0], ["B", "4h", 0.124, 0, 0.5], ["B", "4j", 0, 0.4081, 0.5], ["B", "8q", 0.2207, 0.3421, 0.5]], "relaxed_in": "r²SCAN", "starting_structure": "a calculated one from the Materials Project"}, "values": {"is_altermagnet": false, "largest_spin_moment_within_a_sphere_μB": 4.29}, "ground_state": {"method": "r²SCAN", "program": "dft", "energy_above_hull_meV_per_atom": 0, "magnetic_order": "antiferromagnetic"}, "notes_on_the_results": {"notes": ["In the calculated order, spins are opposed in all of the Pu–Pu pairs at 3.55 Å and in all at 3.77 Å. The real crystal's pattern can be another.", "It isn't an altermagnet, since a translation takes one spin's atoms to the other's, which makes the two spins' bands the same at every k-point. None of the orders that were searched is one."]}}